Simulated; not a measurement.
{"formula": "NaInBr4", "space_group": "P2_12_12_1", "property": "lattice thermal conductivity", "of": {"temperature_K": 300}, "method": {"name": "the phonons' Boltzmann equation with three-phonon, four-phonon and isotope scattering, and wave-like tunnelling between branches, on forces from r²SCAN+rVV10", "program": "The DFT code, phono3py 4.13 and FourPhonon 1.3, with our own scripts for the force constants", "known_error": "In our tests near 300 K, some in PBEsol, crystals that were too anharmonic for this method or had imaginary modes came out at 0.3 to 4 times the measured value."}, "notes": ["An element's sites are numbered in the order in which the structure lists them.", "Wavevectors q are in the reciprocal axes of the conventional cell.", "The remaining notes are on the crystal's structure and ground state.", "The gap of a halide in r²SCAN+rVV10 is typically 25 to 35% too narrow, by our tests."], "caution": "Some of these results are doubtful; see the notes after them.", "structure": {"cell": {"a": 6.72, "b": 10.336, "c": 10.827}, "sites": [["Na", "4a", 0.0565, 0.0328, 0.145], ["In", "4a", 0.0289, 0.7431, 0.7867], ["Br", "4a", 0.1478, 0.5491, 0.9069], ["Br", "4a", 0.1527, 0.7529, 0.2086], ["Br", "4a", 0.1772, 0.9458, 0.8835], ["Br", "4a", 0.1876, 0.7427, 0.576]], "relaxed_in": "r²SCAN+rVV10", "starting_structure": "a measured one from the Crystallography Open Database"}, "values": {"conductivity_W_per_m_K": null}, "ground_state": {"method": "r²SCAN+rVV10", "program": "dft", "energy_above_hull_meV_per_atom": 35, "magnetic_order": "none"}, "notes_on_the_results": {"notes": ["The conductivity isn't settled, since at 300 K the calculated widths of its phonons are on average 11.1% of their frequencies, and we trust this perturbation theory only up to 8%. The fitted force constants give no imaginary phonon.", "The solution itself came to 0.30 W/(m K), as a mean over directions. That and the figures below may be far off, and count as no values. In our tests, crystals that were too anharmonic mostly came out at 0.4 to 0.9 times their measured conductivities, but CuI at 4 times. The force constants were fitted to the forces in 70 randomly displaced supercells, with Born charges found by perturbation theory with r²SCAN.", "By direction, the solution came to 0.32 W/(m K) along a, 0.32 along b and 0.26 along c.", "The heat capacity is 1.28 MJ/(m³ K). In displacements as large as classical thermal motion's, the cubic forces are 24% of the harmonic ones. The strongest bonds set that figure, which says little of a loosely held atom. Over all the modes, most of which carry little heat, the phonons' widths are on average 11.1% of their frequencies. Four-phonon collisions make 18% of the scattering of those that carry the heat.", "Half of the heat is carried by phonons below 19 cm⁻¹, and nine tenths below 55, in a spectrum that reaches 249 and whose widest gap runs from 191 to 214. Half is carried by free paths of over 5.6 nm, in modes that hold 0.66% of the heat capacity. Half is carried by phonons that are faster than 1.1 km/s, and half by those that live longer than 4.6 ps. These medians follow whichever modes still carry the heat, so more scattering can raise them.", "By frequency, in steps of 10 cm⁻¹ from zero, the shares of the heat are 11, 46, 20, 8, 3, 3, 2 and 2%, with 5% above 80. By branch, counted from the lowest at each wavevector, the first 6 carry 24, 24, 21, 5, 5 and 2%, and the other 66 together 19%.", "These are the 8 modes with the largest shares of the heat on this mesh of 225 wavevectors, each with its number of equivalent wavevectors, its frequency, speed and lifetime, and their joint share: branch 3 at q = (1/9, 0, 0), ×2, 14 cm⁻¹, 2.5 km/s, 15 ps, 5.2%; branch 3 at q = (1/9, 0, 1/5), ×4, 19 cm⁻¹, 2.2 km/s, 8.0 ps, 4.1%; branch 3 at q = (0, 1/5, 0), ×2, 15 cm⁻¹, 2.2 km/s, 8.2 ps, 2.7%; branch 3 at q = (0, 0, 1/5), ×2, 13 cm⁻¹, 2.0 km/s, 10 ps, 2.7%; branch 2 at q = (0, 0, 1/5), ×2, 8 cm⁻¹, 1.2 km/s, 25 ps, 2.5%; branch 2 at q = (1/9, 1/5, 1/5), ×8, 14 cm⁻¹, 1.2 km/s, 7.7 ps, 2.2%; branch 1 at q = (0, 0, 1/5), ×2, 7 cm⁻¹, 1.3 km/s, 21 ps, 2.2%; branch 3 at q = (1/9, 1/5, 0), ×4, 20 cm⁻¹, 2.0 km/s, 4.8 ps, 2.1%. The modes nearest Γ also stand for the longer waves that the mesh misses, so their shares, and those of the lowest frequencies, depend on the mesh. The four-phonon rates are sampled at random, so the lifetime and share of a mode that is scattered mostly that way can be far off.", "It would be 12% higher without four-phonon scattering, the same with one isotope of each element, and the same by relaxation times, which treat every collision as resisting the flow. Tunnelling between modes gives 52% of it, or 0.16 W/(m K), which is left out of the shares of the heat above. Our own correction for the longest sound waves, which phono3py's mesh samples poorly, gives 8% of the conductivity. In grains of 100 nm, whose walls scatter every phonon, it is 0.29 W/(m K), or 97% as much. That includes 0.16 W/(m K) of tunnelling, which was calculated again with the walls' scattering added to the modes' widths. Of the heat in those grains, tunnelling aside, half is carried below 19 cm⁻¹ and nine tenths below 60, and the lowest three branches carry 66%. With tunnelling, the conductivity within such a grain is 0.30 W/(m K) along a, 0.31 along b and 0.25 along c. Tunnelling isn't calculated again for the mean values without four-phonon scattering and with one isotope of each element, but is held at 0.16 W/(m K).", "By the fitted force constants, the lowest optical mode at Γ is 25 cm⁻¹, with 64% of its kinetic energy on Br (29% on Br4 and 17% on Br3), 22% on In and 14% on Na; and the lowest mode of the waves that double the cell, at q = (0, 1/2, 0), is 18 cm⁻¹, with 71% of its kinetic energy on Br (21% on Br2 and 17% on Br1) and 24% on In. Under 40 cm⁻¹ the fit can be off by tens of cm⁻¹, and can hide a weak instability. A mode can be low because its atoms are heavy, so these shares needn't show which atom is held most loosely.", "At 300 K its phonons are strongly damped. Heat then also shifts their frequencies, which is left out, and can change the value by a third or more.", "A separate calculation of its harmonic spectrum, by frozen waves, found no imaginary mode at its own wavevectors."]}, "run_times": {"this_property": ["Drawing of randomly displaced supercells: 1 s on 4 vCPUs (AMD EPYC).", "r²SCAN+rVV10 single point, 74 runs: from 7 s (72 atoms, 1 k-point) to 32 s (120 atoms, 4 k-points) on 16 vCPUs (AMD EPYC), summing to 18 min.", "r²SCAN DFPT permittivity and Born charges with their ground state (24 atoms, 16 k-points, further k-points of its own for the field's response): 29 s on 16 vCPUs (AMD EPYC).", "phono3py and FourPhonon, phonon Boltzmann transport with three-phonon scattering and randomly sampled four-phonon processes, after a fit of force constants to given forces (24 atoms, 225 three-phonon q-points): 5.3 min on 16 vCPUs (AMD EPYC).", "Together these used 6.4 vCPU-hours."]}}